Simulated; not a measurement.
{"formula": "RbPuV2O8", "space_group": "C2/m", "property": "relaxed structure and formation energy", "method": {"name": "r²SCAN", "program": "dft", "known_error": "On compounds of Pa to Cm in our tests, with or without rVV10, it missed over 50 measured formation enthalpies by 0.07 to 0.08 eV per atom and 147 volumes by 2.2% on average."}, "notes": ["A learned potential took the relaxation's first steps, and DFT finished it. No distortion of lower symmetry was looked for, except any that an order of spins or orbitals brings, so the crystal may be unstable against one.", "The hull is built from a list of measured and predicted phases of these elements, in the same method. Most of those were relaxed by a learned potential and then loosely by DFT, which in a few left the potential's cell as it was.", "In our tests the cohesive energies of 22 transition metals missed by 0.4 eV per atom on average, and a compound carries its elements' errors in proportion.", "In our tests the cohesive energies of Th to Cm missed by up to 1 eV per atom.", "The density takes Pu's mass number as 244.", "A label such as O1 counts that element's sites, in the structure's order.", "The formation energy is relative to bcc Rb, distorted δ-Pu (not its usual form, antiferromagnetic in r²SCAN, unlike the real metal), bcc V and O₂ molecules.", "Our list of phases has no other structure of this formula, so none was compared.", "A partly filled 5f shell has several states in r²SCAN, and a calculation can end in one that is up to 0.1 eV per atom above the lowest, with another gap and another ranking of the magnetic orders.", "The moments on plutonium are the spins alone, without the orbital moment, which opposes the spin and is usually as large or larger. The real moments on plutonium, and their order, may be quite different, or they may vanish.", "Plutonium has no stable isotope, so this crystal is radioactive.", "r²SCAN can choose the wrong magnetic order, or give one to a crystal that really has none."], "caution": "Some of these results are doubtful; see the notes after them.", "structure": {"cell": {"a": 9.222, "b": 5.848, "c": 8.214, "beta": 93.53}, "sites": [["Rb", "2a", 0, 0, 0], ["Pu", "2c", 0, 0, 0.5], ["V", "4i", 0.3693, 0, 0.709], ["O", "4i", 0.2257, 0, 0.5627], ["O", "4i", 0.3134, 0, 0.8913], ["O", "8j", 0.0272, 0.2519, 0.3173]], "relaxed_in": "r²SCAN", "before_relaxation": {"source": "a calculated one from the Alexandria database", "space_group": "C2/m", "cell": {"a": 9.585, "b": 5.909, "c": 8.321, "beta": 91.87}, "sites": [["Rb", "2a", 0, 0, 0], ["Pu", "2c", 0, 0, 0.5], ["V", "4i", 0.359, 0, 0.7119], ["O", "4i", 0.2114, 0, 0.5784], ["O", "4i", 0.3114, 0, 0.9005], ["O", "8j", 0.0408, 0.2505, 0.3226]]}}, "values": {"formation_energy_eV_per_atom": -2.666, "energy_above_hull_meV_per_atom": 31, "cohesive_energy_eV_per_atom": 5.67, "band_gap_eV": 1.22, "gap_is_direct": false, "least_direct_gap_eV": 1.24, "density_g_per_cm3": 4.2, "volume_Å3_per_atom": 18.42, "magnetic_order": "ferromagnetic", "kind_of_order_is_decided_in_this_method": false, "net_moment_μB_per_formula_unit": 3.0, "dimensions_of_bonding": 3, "is_polar": false, "nearest_neighbours_Å": {"V–O": 1.61, "Pu–O": 2.11, "Rb–O": 2.99}, "neighbours": {"Rb": "10 O (4 at 2.99, 2 at 3.08 and 4 at 3.48 Å)", "Pu": "6 O (2 at 2.11 and 4 at 2.13 Å) [PuO₆ octahedron]", "V": "4 O (1 at 1.61, 1 at 1.73 and 2 at 1.76 Å) [VO₄ tetrahedron]", "O1": "1 V at 1.73 Å and 1 Pu at 2.11 Å", "O2": "1 V at 1.61 Å and 3 Rb (1 at 3.08 and 2 at 3.48 Å)", "O3": "1 V at 1.76 Å, 1 Pu at 2.13 Å and 1 Rb at 2.99 Å"}, "shortest_distances_of_other_pairs_Å": {"Pu–V": 3.63, "Rb–V": 3.92}, "lowest_mixture_of_other_formulas": [{"formula": "Rb3V5O14", "space_group": "P31m", "share_of_atoms": 0.458, "formation_energy_eV_per_atom": -2.55, "structure_is_from": "the Materials Project"}, {"formula": "PuO2", "space_group": "Fm-3m", "share_of_atoms": 0.25, "formation_energy_eV_per_atom": -3.581, "structure_is_from": "the Materials Project"}, {"formula": "RbV3O8", "space_group": "P2_1/m", "share_of_atoms": 0.25, "formation_energy_eV_per_atom": -2.53, "structure_is_from": "the Materials Project"}, {"formula": "O2", "space_group": "C2/m", "share_of_atoms": 0.042, "formation_energy_eV_per_atom": -0.028, "structure_is_from": "the Materials Project"}], "energy_above_that_mixture_meV_per_atom": 31}, "notes_on_the_results": {"notes": ["Through its 6 O, Pu shares corners with 6 V. Through its 4 O, V shares corners with 3 Pu. That count leaves out Rb.", "The magnetic order is undecided, since the states that were compared may fill their orbitals differently.", "The band gap is indirect, from Γ to the zone-boundary point k = (1, 0, −0.5). Both edges of the gap belong to the majority spin. The least direct gap within one spin lies at the zone-boundary point k = (0, 0, 0.5). r²SCAN puts the filled 5f levels of plutonium too high and the empty ones too low, so the real gap may be much wider than r²SCAN's, as it was by 1.5 to 2 eV in our tests of three dioxides. Here k is in the reciprocal axes of the conventional cell.", "Its bands and formation energy have no values with spin–orbit coupling, since the further runs for that didn't find the crystal's gap again, even without the coupling. In r²SCAN their gaps are 1.05 eV with it and 1.03 eV without it, on their own k-mesh."]}, "run_times": {"relaxation_and_ground_state": ["The learned potential PET-OMat, first guess at the structure, which DFT may not use (12 atoms): 11 s on 4 vCPUs (AMD EPYC).", "r²SCAN single point, 8 runs: from 8 s (12 atoms, 30 k-points, light settings) to 45 s (12 atoms, 48 k-points, spin-polarised) on 4 vCPUs (Intel Xeon), summing to 3.5 min.", "r²SCAN single point, 12 runs (spin-polarised): from 12 s (24 atoms, 16 k-points, light settings) to 5.4 min (24 atoms, 96 k-points) on 16 vCPUs (Intel Xeon), summing to 17 min.", "r²SCAN relaxation, 4 runs (spin-polarised): from 69 s (12 atoms, 48 k-points, 13 steps) to 5.3 min (24 atoms, 24 k-points, 3 steps) on 16 vCPUs, summing to 9.8 min.", "r²SCAN single point with band energies (12 atoms, 48 k-points, bands at 88 k-points, spin-polarised): 19 s on 16 vCPUs (Intel Xeon).", "r²SCAN single point with band energies, 2 runs (12 atoms, spin-polarised): 31 s (30 k-points, bands at 12 k-points) and 34 s (48 k-points, bands at 15 k-points) on 4 vCPUs (Intel Xeon).", "r²SCAN+SOC single point with band energies, 2 runs (12 atoms, 30 k-points): 48 s (bands at 12 k-points) and 3.0 min (with a search for the band edges over many further k-points) on 16 vCPUs (Intel Xeon).", "Together these used 8.6 vCPU-hours."]}}